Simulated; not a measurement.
{"material": "amorphous SiO₂/largely crystalline HfO₂ with an oxide layer of 75% Ca and 25% Li", "family": "dipole layers between amorphous silica and largely crystalline hafnia", "design": {"dopant": "Ca", "codopant": "Li", "share": 25}, "added_cations_1e14_per_cm2": {"Ca": 5.44, "Li": 1.81}, "method": "Learned potentials made this structure. NEP89 quenched the two films, and PET-MAD relaxed them, and then, with every mass set to 25 u, melted the middle of the stack at 5000 K, held it at 3200 K for 4.5 ps, cooled it to 1400 K in 9 ps and then to 100 K, and relaxed it. r²SCAN at 500 eV (PAW, Γ point, dipole correction) then relaxed it for up to 12 steps, towards 0.12 eV/Å. Atoms tagged 0 stayed where the potentials put them, and those tagged 2 moved as one body. The undoped stacks' and crystalline oxides' values were calculated beforehand in the DFT code, with the same PAW files. A threshold shift is the vacuum step of a blank, which is the same stack with a layer of HfO₂, less this stack's.", "check_against_measurements": "This method missed its check: for six elements, differences between mean shifts were 0.32 V off, where 0.25 was allowed and predicting no change gives 0.44. That supports a large change's direction, and not its size. The other quantities are unchecked. No measured shift was compared for Ca. No measured shift was compared for Li.", "limits": "There is no silicon channel, gate metal or fixed charge, and the layer was put at the interface by hand. The potentials have no explicit long-range electrostatics. PET-MAD's energies favour large dipoles more than r²SCAN's do, so it probably exaggerates differences between layers. The slab's free faces can set its gap. The melt's height is fixed by an assumed volume for each oxide, which the added thickness mostly repeats.", "note": "This is one small glass. Its step scatters from glass to glass by 0.6 to 1.2 V, depending on the layer, so only the mean of many is a prediction. A state's shares are as the DFT code divides it among the atoms, and another division would give other shares.", "zero_of_the_shifts": "The blank only adds HfO₂ to HfO₂, which should shift nothing, yet its vacuum step lies 0.26 ± 0.05 V from that of the stack with no layer, for an unknown cause. So the zero of these shifts is unsure by about that much, and those from the blank were mostly more negative than the measured ones.", "threshold_shift_of_all_cells_V": {"mean": -0.834, "standard_error": 0.082, "cells": 124, "mean_from_the_stack_with_no_layer": -0.563}, "r2SCAN": {"vacuum_step_hafnia_less_silica_eV": -0.318, "slab_gap_eV": 4.418, "highest_filled_state_shares": {"O": 0.95, "Si": 0.0, "Hf": 0.04, "Ca": 0.01, "Li": 0.0}, "lowest_empty_state_shares": {"O": 0.63, "Si": 0.28, "Hf": 0.01, "Ca": 0.04, "Li": 0.04}, "threshold_shift_V": -0.737, "largest_force_left_eV_per_angstrom": 0.078, "dopants": {"Ca": {"effective_coordination_number": 4.3, "oxygen_bond_angstrom": 2.279, "share_of_its_oxygens_on_Si": 0.6, "share_of_its_oxygens_on_Hf": 0.5}, "Li": {"effective_coordination_number": 2.02, "oxygen_bond_angstrom": 1.831, "share_of_its_oxygens_on_Si": 1.0, "share_of_its_oxygens_on_Hf": 0.0}}, "Si_O_Si_bridges": 42, "oxygens_on_one_Si": 12, "O_O_bonds": 0}, "structure_from_the_learned_potentials": {"cell_angstrom": [10.5, 10.5, 28.0], "elements": "O Si O O O Si Si Si Si O O Si O O Si O O Si O O O Si O O O O O Si Si Si O O O O O Si O Si O Si O O O Si Si O O O Si Si O O Si O Si O O O O O O Si O O Si O O O O O O Si Hf O O Hf O Hf O Hf O O Hf O Hf O O O O O Hf Hf Hf O O Hf O O O Hf O Hf O Hf O O O O Hf Hf Hf Hf O Hf O O O Hf O O O O O Hf O Hf O O O O Hf O O O O Hf O O O O O Hf O O O Ca O Ca O O Ca O Ca Li Ca O Li O Ca", "tags": "000101101000011110101101111000110100010111000001100111101000011001010111222211211122221111112221221122221111221112222112212122111112211121222211111111111111111", "positions_angstrom": [[9.705, 2.914, 5.154], [5.353, 4.503, 6.565], [2.316, 9.972, 5.679], [5.235, 3.904, 10.405], [0.91, 6.389, 7.495], [8.869, 8.143, 11.832], [1.526, 9.942, 13.488], [0.956, 6.766, 5.896], [1.365, 8.367, 10.982], [6.154, 0.969, 7.761], [7.594, 1.298, 5.592], [10.492, 2.656, 8.305], [0.578, 3.699, 7.209], [5.942, 8.813, 8.861], [3.673, 3.446, 9.605], [1.838, 7.114, 10.045], [1.625, 9.743, 10.146], [9.18, 1.547, 5.931], [4.687, 0.256, 10.282], [6.654, 5.392, 6.186], [0.6, 3.269, 12.112], [4.799, 3.997, 15.521], [1.204, 1.643, 8.683], [1.428, 0.747, 12.447], [1.058, 8.984, 17.29], [5.802, 8.635, 11.452], [8.695, 4.409, 11.948], [7.882, 5.614, 7.191], [3.874, 9.891, 6.216], [2.011, 6.292, 8.681], [10.323, 7.917, 11.143], [6.107, 6.286, 9.989], [5.508, 2.968, 6.048], [0.205, 9.487, 14.291], [10.183, 0.298, 5.581], [0.75, 9.684, 6.144], [4.953, 0.424, 5.513], [6.391, 7.906, 10.078], [9.308, 1.839, 7.529], [1.917, 2.306, 12.193], [9.723, 0.103, 9.752], [2.933, 2.725, 10.943], [0.666, 5.363, 5.072], [6.073, 1.426, 6.195], [3.725, 6.947, 6.378], [9.153, 5.271, 6.347], [5.13, 4.514, 8.186], [2.596, 4.702, 9.168], [9.638, 3.313, 11.321], [10.303, 4.247, 5.888], [4.221, 5.457, 5.921], [9.972, 3.333, 9.688], [0.744, 0.107, 9.114], [7.163, 0.323, 10.576], [6.223, 4.815, 9.35], [3.804, 10.355, 7.78], [9.02, 1.829, 11.637], [2.442, 7.147, 5.442], [4.506, 8.368, 6.141], [0.769, 9.697, 7.778], [0.193, 8.203, 5.679], [5.804, 10.27, 11.351], [5.53, 0.563, 12.691], [7.91, 7.113, 7.842], [4.909, 0.551, 8.73], [1.967, 8.645, 12.457], [7.689, 4.542, 8.412], [4.126, 2.162, 8.738], [3.37, 6.848, 7.974], [3.298, 4.705, 15.486], [8.005, 7.913, 10.463], [8.708, 0.404, 11.007], [1.079, 6.641, 22.489], [1.071, 2.639, 20.921], [1.079, 5.164, 21.105], [4.577, 1.387, 22.501], [9.904, 1.257, 19.166], [2.804, 10.278, 17.663], [2.829, 5.491, 22.921], [1.116, 2.432, 18.801], [8.31, 1.013, 17.224], [8.089, 6.292, 17.104], [6.327, 4.051, 21.395], [6.329, 0.239, 22.928], [1.076, 1.384, 22.501], [8.075, 10.418, 21.107], [6.096, 4.996, 15.479], [4.603, 0.735, 17.224], [2.796, 6.513, 19.112], [1.28, 6.31, 17.07], [6.464, 5.108, 17.586], [4.675, 2.287, 18.793], [8.078, 6.64, 22.492], [4.574, 7.888, 20.914], [1.077, 10.419, 21.1], [9.814, 5.025, 17.296], [2.826, 2.681, 22.875], [8.072, 2.641, 20.915], [2.884, 1.28, 19.065], [9.945, 10.341, 17.738], [6.33, 7.93, 22.869], [8.077, 1.389, 22.499], [4.578, 10.416, 21.112], [2.827, 4.049, 21.4], [1.142, 3.732, 17.219], [4.602, 6.071, 17.436], [2.877, 3.781, 19.209], [9.938, 4.877, 15.313], [6.327, 9.302, 21.397], [9.826, 9.305, 21.385], [6.613, 10.34, 17.38], [2.84, 5.063, 17.609], [8.12, 3.779, 17.322], [4.578, 6.635, 22.496], [2.821, 7.933, 22.866], [9.82, 2.685, 22.877], [8.073, 7.89, 20.906], [1.092, 7.591, 18.801], [6.495, 9.97, 15.481], [9.828, 5.496, 22.919], [4.577, 5.164, 21.106], [9.896, 3.787, 19.196], [9.828, 7.936, 22.856], [4.546, 7.632, 18.733], [4.574, 2.637, 20.916], [2.826, 9.302, 21.391], [1.112, 0.994, 17.247], [6.31, 3.803, 19.244], [9.877, 6.511, 18.85], [6.272, 9.038, 18.967], [8.137, 7.636, 18.705], [9.829, 0.241, 22.917], [6.328, 5.489, 22.92], [9.854, 9.034, 19.292], [4.736, 3.535, 17.156], [8.17, 2.434, 18.799], [2.823, 0.239, 22.92], [6.418, 6.566, 19.025], [8.077, 5.168, 21.104], [1.08, 7.89, 20.903], [6.324, 2.682, 22.87], [9.826, 4.053, 21.4], [6.428, 1.302, 18.93], [8.385, 8.998, 17.174], [5.149, 2.76, 14.593], [1.305, 3.695, 14.895], [2.765, 2.689, 13.476], [4.701, 0.515, 14.767], [3.856, 8.61, 17.055], [8.825, 9.765, 12.183], [4.879, 2.703, 12.417], [2.706, 9.978, 14.606], [8.438, 9.211, 14.641], [6.558, 8.258, 7.292], [8.192, 5.285, 13.996], [2.81, 9.083, 19.304], [9.14, 7.786, 8.966], [8.468, 7.404, 13.175], [2.087, 7.931, 15.544]]}, "structure_after_r2SCAN": {"cell_angstrom": [10.5, 10.5, 28.0], "elements": "O Si O O O Si Si Si Si O O Si O O Si O O Si O O O Si O O O O O Si Si Si O O O O O Si O Si O Si O O O Si Si O O O Si Si O O Si O Si O O O O O O Si O O Si O O O O O O Si Hf O O Hf O Hf O Hf O O Hf O Hf O O O O O Hf Hf Hf O O Hf O O O Hf O Hf O Hf O O O O Hf Hf Hf Hf O Hf O O O Hf O O O O O Hf O Hf O O O O Hf O O O O Hf O O O O O Hf O O O Ca O Ca O O Ca O Ca Li Ca O Li O Ca", "tags": "000101101000011110101101111000110100010111000001100111101000011001010111222211211122221111112221221122221111221112222112212122111112211121222211111111111111111", "positions_angstrom": [[9.705, 2.914, 5.154], [5.353, 4.503, 6.565], [2.316, 9.972, 5.679], [5.354, 3.918, 10.359], [0.91, 6.389, 7.495], [9.038, 8.231, 11.823], [2.072, 10.088, 13.409], [0.956, 6.766, 5.896], [1.518, 8.425, 10.945], [6.154, 0.969, 7.761], [7.594, 1.298, 5.592], [10.492, 2.656, 8.305], [0.578, 3.699, 7.209], [5.999, 8.814, 8.892], [3.774, 3.489, 9.528], [1.925, 7.108, 10.056], [1.791, 9.767, 10.071], [9.18, 1.547, 5.931], [4.788, 0.29, 10.29], [6.654, 5.392, 6.186], [0.796, 3.256, 12.012], [5.71, 4.422, 15.376], [1.204, 1.643, 8.683], [1.848, 0.832, 12.343], [2.217, 9.515, 17.138], [5.905, 8.71, 11.484], [8.996, 4.553, 11.921], [7.882, 5.614, 7.191], [3.874, 9.891, 6.216], [2.011, 6.292, 8.681], [10.45, 8.05, 11.047], [6.159, 6.321, 9.991], [5.508, 2.968, 6.048], [0.848, 9.871, 14.424], [10.183, 0.298, 5.581], [0.75, 9.684, 6.144], [4.953, 0.424, 5.513], [6.473, 7.938, 10.121], [9.308, 1.839, 7.529], [2.17, 2.412, 12.155], [9.844, 0.142, 9.797], [3.132, 2.819, 10.895], [0.666, 5.363, 5.072], [6.073, 1.426, 6.195], [3.725, 6.947, 6.378], [9.153, 5.271, 6.347], [5.13, 4.514, 8.186], [2.629, 4.706, 9.123], [9.815, 3.362, 11.306], [10.303, 4.247, 5.888], [4.221, 5.457, 5.921], [10.015, 3.385, 9.658], [0.82, 0.11, 9.111], [7.322, 0.302, 10.495], [6.266, 4.855, 9.334], [3.804, 10.355, 7.78], [9.086, 1.927, 11.629], [2.442, 7.147, 5.442], [4.506, 8.368, 6.141], [0.769, 9.697, 7.778], [0.193, 8.203, 5.679], [5.965, 10.344, 11.315], [5.829, 0.743, 12.602], [7.91, 7.113, 7.842], [4.909, 0.551, 8.73], [2.17, 8.7, 12.394], [7.689, 4.542, 8.412], [4.158, 2.164, 8.684], [3.37, 6.848, 7.974], [4.307, 5.306, 15.31], [8.087, 7.906, 10.53], [8.827, 0.478, 11.026], [2.21, 7.221, 22.319], [2.202, 3.219, 20.751], [2.21, 5.744, 20.935], [5.708, 1.967, 22.331], [11.011, 1.801, 18.932], [3.883, 10.837, 17.59], [3.96, 6.071, 22.751], [2.21, 2.976, 18.648], [9.392, 1.578, 17.037], [9.131, 6.86, 16.928], [7.458, 4.63, 21.225], [7.46, 0.819, 22.757], [2.207, 1.964, 22.33], [9.206, 10.998, 20.936], [7.099, 5.271, 15.322], [5.673, 1.301, 17.124], [3.912, 7.08, 18.939], [2.341, 6.832, 16.96], [7.526, 5.649, 17.409], [5.754, 2.833, 18.663], [9.209, 7.22, 22.321], [5.705, 8.468, 20.743], [2.208, 10.999, 20.929], [10.892, 5.599, 17.171], [3.957, 3.261, 22.705], [9.204, 3.22, 20.745], [3.963, 1.831, 18.975], [11.048, 10.882, 17.478], [7.461, 8.51, 22.699], [9.208, 1.969, 22.329], [5.709, 10.995, 20.942], [3.958, 4.629, 21.229], [2.237, 4.294, 17.102], [5.692, 6.658, 17.222], [3.984, 4.337, 19.078], [10.947, 5.408, 15.204], [7.458, 9.882, 21.227], [10.957, 9.885, 21.215], [7.697, 10.919, 17.241], [3.939, 5.605, 17.496], [9.198, 4.339, 17.157], [5.709, 7.215, 22.326], [3.952, 8.513, 22.696], [10.951, 3.265, 22.707], [9.204, 8.47, 20.736], [2.169, 8.146, 18.649], [7.456, 10.464, 15.375], [10.959, 6.075, 22.749], [5.708, 5.744, 20.936], [10.993, 4.346, 19.03], [10.959, 8.516, 22.686], [5.658, 8.198, 18.565], [5.705, 3.216, 20.746], [3.957, 9.881, 21.221], [2.248, 1.545, 17.072], [7.386, 4.373, 19.05], [10.938, 7.083, 18.701], [7.369, 9.61, 18.834], [9.204, 8.197, 18.562], [10.96, 0.821, 22.747], [7.459, 6.069, 22.749], [10.983, 9.618, 19.09], [5.65, 4.077, 17.028], [9.278, 2.981, 18.622], [3.954, 0.818, 22.75], [7.492, 7.117, 18.863], [9.208, 5.748, 20.934], [2.211, 8.47, 20.732], [7.455, 3.261, 22.7], [10.956, 4.632, 21.23], [7.534, 1.875, 18.782], [9.417, 9.556, 17.048], [5.73, 3.114, 14.478], [2.296, 4.285, 14.84], [3.068, 2.882, 13.388], [5.507, 0.721, 14.752], [4.999, 9.229, 16.858], [8.986, 9.844, 12.198], [5.137, 2.863, 12.374], [3.472, 10.123, 14.228], [9.21, 9.277, 14.682], [6.615, 8.31, 7.309], [9.019, 5.402, 13.996], [3.959, 9.613, 19.154], [9.18, 7.714, 9.002], [8.866, 7.5, 13.211], [3.378, 8.283, 15.476]]}, "run_times": ["melt and quench of 2 cells with the learned potential PET-MAD, 64 runs (159 atoms): 1,928 to 5,851 s each on 4 vCPUs (AMD EPYC, Intel Xeon).", "r²SCAN relaxation, 124 runs (159 atoms): 124 to 1,254 s each on 16 vCPUs (AMD EPYC, Intel Xeon).", "HSE06 single point, 4 runs (159 atoms): 362 to 1,818 s each on 16 vCPUs (AMD EPYC, Intel Xeon)."]}